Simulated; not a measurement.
{"property": "how strain changes a hop's barrier", "host": "zinc-blende ZnSe", "formula": "ZnSe", "defect": "an interstitial Li", "symbol": "Li_i", "method": "Plane-wave PAW DFT, in a supercell of 256 sites with one k-point away from Γ, Gaussian smearing of 0.01 eV and no symmetry, at 0 K and without vibrations, dispersion or spin–orbit coupling. The starts are the lowest form and the highest saddle of the lowest path for long-range travel that a search with elastic bands had found in r²SCAN, without strain and with an older build. r²SCAN relaxed the atoms to 0.005 eV/Å without strain, and to 0.01 at each strain of the series. The saddle, to twice those forces, came from a minimum-mode search that tested its curvature and order once but not its ends, and was mostly followed by relaxations across that mode and our own Newton steps along it. HSE06 and PBEsol each moved the atoms again, without strain. Each method has its own lattice and elastic constants, and its cutoff's middle is 450 eV in r²SCAN, 390 eV in HSE06 and 390 eV in PBEsol. Each relaxed cell was searched for lower electronic states. A strained one starts from the unstrained structure and magnetic order, so another form may come lower under strain. Dipoles come from the stress less the perfect supercell's, averaged over the defect's own symmetry. Charged formation energies have Kumagai and Oba's correction, with r²SCAN's static permittivity and its slope in the strain. Their dipoles take the band edge's own slope, in place of the program's estimated offset. A barrier is a plain difference of energies.", "known_error": "This kind missed its check against measurements. The main methods missed five measured migration volumes, all small, by 93% of their mean size on average. Only one was in a host with a gap, germanium, where r²SCAN has the right sign but over twice the size. No saddle's anisotropy was checked. A migration volume can depend on the supercell's size, mostly in oxides and Ge. In r²SCAN a larger supercell changed 13 of 77 migration volumes by over 10% and 0.5 Å³, with a median of 19% among those. Ten of them were among the 32 in oxides, and two among the five in Ge.", "definitions": "Strain and stress are positive in tension. The conventional cell's a lies along x and its b in the plane of x and y, and tensors are listed as xx, yy, zz, yz, xz and xy. The elastic dipole is minus the formation energy's slope in the strain, with the atoms' chemical potentials fixed. The relaxation volume is that energy's slope in the pressure, where 1 Å³ is 6.24 meV/GPa. It's the crystal's change of volume at a fixed number of sites. An atom's listed neighbours are only its nearest, and may leave out bonds that are over about a tenth longer. A charged defect's values depend on where its electrons go, and have the Fermi level tied to the valence band's top unless they name the conduction band. Where a strain splits either edge, dipoles and slopes take its mean. The barrier is the saddle's energy over the lowest form's, which needn't lie beside it, and leaves out the defect's formation. The migration dipole is the saddle's less the mean over the lowest form's orientations, and a positive migration volume means that pressure raises the barrier. Under biaxial strain the crystal is a film on the named plane with a free face, and under uniaxial stress a bar along the named direction with free sides, both by linear elasticity. Slopes are for the printed orientation under each equivalent plane or direction. The series takes at each sign the one that lowers the energy most, as if the defect could turn, and does so for the form and the saddle separately, so it gives the easiest copy of this hop, which needn't be enough for long-range travel. The barrier's slopes hold only while a strain splits the lowest form's orientations by less than kT.", "notes": ["This charge needn't be the stable one at a given Fermi level."], "host_crystal": {"space_group": "F-43m", "a_b_c_Å": {"r²SCAN": [5.667, 5.667, 5.667], "HSE06": [5.701, 5.701, 5.701], "PBEsol": [5.634, 5.634, 5.634]}, "volume_per_atom_Å3": {"r²SCAN": 22.74, "HSE06": 23.16, "PBEsol": 22.35}, "bulk_modulus_GPa": {"r²SCAN": 65, "HSE06": 62, "PBEsol": 65}, "elastic_constants_in_r²SCAN_GPa": {"C11": 90, "C12": 53, "C44": 41}, "band_gap_eV": {"r²SCAN": 1.88, "HSE06": 2.34, "PBEsol": 1.24}, "gap_under_pressure_meV_per_GPa": {"r²SCAN": 65.6, "HSE06": 72.1, "PBEsol": 60.9}}, "lowest_form": {"charge": 1, "net_spin_μB": 0, "structure_in_r²SCAN": {"point_group_within_0.04_Å": "-43m", "in_words": "One Li lies between the sites, with 4 Se at 2.47 Å and 6 Zn at 2.92 Å.", "nearest_atoms_Å": ["Li 0.00 0.00 0.00", "Se -1.43 -1.43 -1.43", "Se 1.43 1.43 -1.43", "Se 1.43 -1.43 1.43", "Se -1.43 1.43 1.43", "Zn 0.00 0.00 2.92", "Zn 0.00 0.00 -2.92", "Zn 0.00 -2.92 0.00", "Zn 2.92 0.00 0.00", "Zn -2.92 0.00 0.00", "Zn 0.00 2.92 0.00"]}, "Bader_charges_and_volumes_in_r²SCAN": "Li +0.87 e and 3.3 Å³; the perfect host's Se -0.84 e and 30.9 Å³; the perfect host's Zn +0.84 e and 14.6 Å³", "elastic_dipole_eV": {"r²SCAN": [4.9, 4.9, 4.9, 0.0, 0.0, 0.0], "HSE06": [4.6, 4.6, 4.6, 0.0, 0.0, 0.0], "PBEsol": [4.8, 4.8, 4.8, 0.0, 0.0, 0.0]}, "relaxation_volume_Å3": {"r²SCAN": 12.1, "HSE06": 11.8, "PBEsol": 11.9}, "relaxation_volume_with_the_Fermi_level_at_the_conduction_band_Å3": {"r²SCAN": 22.7, "HSE06": 23.3, "PBEsol": 21.6}}, "saddle": {"charge": 1, "net_spin_μB": 0, "structure_in_r²SCAN": {"point_group_within_0.04_Å": "3m", "in_words": "One Li lies between the sites, with 3 Se at 2.39 Å and 3 Zn at 2.56 Å.", "nearest_atoms_Å": ["Li 0.00 0.00 0.00", "Se -2.16 -0.72 -0.72", "Se 0.72 2.16 -0.72", "Se 0.72 -0.72 2.16", "Zn -0.80 0.80 -2.30", "Zn -0.80 -2.30 0.80", "Zn 2.30 0.80 0.80"]}, "Bader_charges_and_volumes_in_r²SCAN": "Li +0.87 e and 3.4 Å³", "elastic_dipole_eV": {"r²SCAN": [5.6, 5.6, 5.6, -0.7, 0.7, 0.7], "HSE06": [5.2, 5.2, 5.2, -0.6, 0.6, 0.6], "PBEsol": [5.5, 5.5, 5.5, -0.7, 0.7, 0.7]}, "relaxation_volume_Å3": {"r²SCAN": 13.8, "HSE06": 13.3, "PBEsol": 13.6}, "relaxation_volume_with_the_Fermi_level_at_the_conduction_band_Å3": {"r²SCAN": 24.3, "HSE06": 24.9, "PBEsol": 23.4}}, "hop": {"largest_moves_between_its_ends": "Li by (1.4, -1.4, -1.4) Å", "barrier_eV": {"r²SCAN": 0.48, "HSE06": 0.47, "PBEsol": 0.44}, "migration_dipole_eV": {"r²SCAN": [0.7, 0.7, 0.7, -0.7, 0.7, 0.7], "HSE06": [0.6, 0.6, 0.6, -0.6, 0.6, 0.6], "PBEsol": [0.7, 0.7, 0.7, -0.7, 0.7, 0.7]}, "migration_volume_Å3": {"r²SCAN": 1.7, "HSE06": 1.6, "PBEsol": 1.7}, "slopes_of_the_barrier": {"meV_per_%_of_biaxial_strain": {"(0 0 1), (0 1 0), (1 0 0)": {"r²SCAN": -6, "HSE06": -5, "PBEsol": -6}}, "meV_per_%_of_strain_under_uniaxial_stress": {"[1 1 0], [0 1 -1], [1 0 1]": {"r²SCAN": -10, "HSE06": -9, "PBEsol": -10}, "[1 -1 0], [1 0 -1], [0 1 1]": {"r²SCAN": 4, "HSE06": 4, "PBEsol": 4}}}, "classical_rates_with_an_assumed_prefactor_of_1e13_per_s": {"at_400_°C": {"log10_of_hops_per_s": {"r²SCAN": 9.4, "HSE06": 9.5, "PBEsol": 9.7}, "factor_at_1_GPa_of_pressure": {"r²SCAN": 0.83, "HSE06": 0.84, "PBEsol": 0.83}, "range_of_the_methods_in_decades": 0.2}}}, "agreement_of_the_methods": "Each of the defect's volumes and slopes has 3 methods. Of the 6 that aren't close to zero, they agree on every sign, and their range is a median 7% of the largest size.", "series_in_r²SCAN": {"hydrostatic_pressure": {"volume_change_%": [-1.5, 0.0, 1.5], "pressure_GPa": [1.01, 0.0, -0.94], "lowest_form": {"mean_distance_from_Li_to_its_4_nearest_Se_Å": [2.462, 2.472, 2.482]}, "saddle": {"mean_distance_from_Li_to_its_3_nearest_Se_Å": [2.377, 2.387, 2.397]}, "barrier_eV": [0.488, 0.477, 0.467]}, "biaxial_strain_on_(0 0 1)_unless_another_is_named": {"strain_%": [-2.0, -1.0, 0.0, 1.0, 2.0], "stress_GPa": [-1.73, -0.84, 0.0, 0.78, 1.52], "volume_change_per_unit_strain": 0.83, "lowest_form": {"mean_distance_from_Li_to_its_4_nearest_Se_Å": [2.46, 2.466, 2.472, 2.478, 2.483]}, "saddle": {"mean_distance_from_Li_to_its_3_nearest_Se_Å": [2.373, 2.381, 2.387, 2.392, 2.398]}, "barrier_eV": [0.486, 0.482, 0.477, 0.471, 0.463]}, "uniaxial_stress_along_[1 1 0]_unless_another_is_named": {"strain_%": [-1.0, 0.0, 1.0], "stress_GPa": [-0.83, 0.0, 0.8], "volume_change_per_unit_strain": 0.42, "lowest_form": {"mean_distance_from_Li_to_its_4_nearest_Se_Å": [2.469, 2.472, 2.475]}, "saddle": {"direction": ["[1 -1 0]", null, "[1 1 0]"], "mean_distance_from_Li_to_its_3_nearest_Se_Å": [2.386, 2.387, 2.392]}, "barrier_eV": [0.473, 0.477, 0.468]}}, "run_times": ["r²SCAN relaxation and search for lower states of the perfect supercell, in the DFT code (256 atoms): 343 s on 32 vCPUs (Intel Xeon).", "r²SCAN relaxation and search for lower states, in the DFT code (257 atoms): 524 s on 32 vCPUs (AMD EPYC 9755).", "r²SCAN relaxations and searches for lower states under strain of the perfect supercell, in the DFT code, 4 runs (256 atoms): 743 to 1,732 s each on 32 vCPUs (AMD EPYC 9755, Intel Xeon 6975P-C).", "r²SCAN relaxations and searches for lower states under strain, in the DFT code (257 atoms): 8,419 s on 32 vCPUs (Intel Xeon Platinum 8124M).", "r²SCAN saddle search and search for lower states, in the DFT code (257 atoms): 1,758 s on 32 vCPUs (AMD EPYC 9755).", "r²SCAN saddle searches and searches for lower states under strain, in the DFT code (257 atoms): 4,345 s on 32 vCPUs (AMD EPYC 9755).", "HSE06 relaxation and search for lower states of the perfect supercell, in the DFT code (256 atoms): 89 s on one H100.", "HSE06 relaxation and search for lower states, in the DFT code (257 atoms): 97 s on one H100.", "HSE06 saddle search and search for lower states, in the DFT code (257 atoms): 109 s on one H100.", "PBEsol relaxation and search for lower states of the perfect supercell, in the DFT code (256 atoms): 365 s on 32 vCPUs (AMD EPYC 9755).", "PBEsol relaxation and search for lower states, in the DFT code (257 atoms): 334 s on 32 vCPUs (AMD EPYC 9755).", "PBEsol saddle search and search for lower states, in the DFT code (257 atoms): 441 s on 32 vCPUs (AMD EPYC 9755)."]}